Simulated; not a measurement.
{"material": "Nb₃Sn on Si(111)", "family": "metallic compounds on silicon and germanium", "design": {"semiconductor": "Si", "face": "(111)", "contact": "Nb3Sn"}, "name": "Nb₃Sn on Si(111)", "semiconductor": "Si", "semiconductor_face": "(111)", "contact": "Nb3Sn", "contact_structure": "relaxed from COD 1523423", "contact_space_group": "Pm-3n", "spin": "none, so any magnetic order is left out", "terminating_element": null, "segregated_element": null, "method": "Periodic cells of alternating semiconductor and contact, each with two interfaces and its own orientation of the contact, which takes the strain. The learned potential PET-MAD chose each cell's endings and arrangement. Our DFT code then relaxed all but the semiconductor's middle in r²SCAN (PAW, 480 eV). A barrier joins r²SCAN's Fermi level to the bulk's HSE06 band edges through the electrostatic potential in that middle, with spin–orbit coupling in the valence edge. It and the interface energy are means of the cell's two interfaces. The interface energy is against the bulk semiconductor and the strained contact, whose strain energy is the learned potential's, at the chemical potentials given, which are in the middle of any range that is left free, and against the pure element for any added atoms. That with no reservoir has each cell at the potentials that favour it least, of those that the two crystals allow. A relaxation has settled once its forces are under 0.12 eV/Å and the next step promises under 0.03 eV, or once they are under 0.35 eV/Å and two steps have gained under 0.03 eV.", "check_against_measurements": {"summary": "This method failed its comparison with measurements on such contacts. Against published barriers of 12 compound contacts on Si and Ge, half of them sputtered nitrides and most with one reading, it was 0.30 eV off (root mean square). The difference between two contacts was 0.36 eV off, which is worse than the 0.26 eV of predicting none, and had the right sign in only 7 of 18 pairs that differ by 0.2 eV or more. Three of the nitrides, including the worst miss, had an amorphous layer at the interface, which the calculation lacks, but it fails without them too. SiGe and interface energies are unchecked. So these values are this method's, and aren't known to be a real contact's.", "properties": {}}, "notes": ["every interface is clean and at 0 K; the search lets the outer 3 to 4 Å of each crystal mix, which for a reactive metal can take up most or all of the contact, as that may be only 11 Å thick", "the search is short and can miss the lowest arrangement, and the barriers have no image lowering or band bending", "the k-mesh is shifted to leave out the zone's centre, so states at a band's very edge aren't sampled; a negative barrier means that the Fermi level lies in the band, and its size is rough", "VASP supplied the band edges' small steps from the k-mesh to the true extrema, and the spin–orbit shift"], "caution": "Some of these results are doubtful; see the notes after them.", "electron_barrier_eV": 0.36, "hole_barrier_eV": 0.76, "hse06_band_gap_eV": 1.12, "interface_energy_J_per_m2": 0.08, "interface_energy_with_no_reservoir_J_per_m2": 0.27, "values_are": "means over the cells", "cells_without_a_result": 0, "barrier_standard_error_eV": 0.1, "barrier_standard_error_is": "from the 0.14 eV by which such a contact's cells usually scatter", "chemical_potentials_against_the_elements_eV": {"Si": 0.0, "Nb": -0.17, "Sn": -0.51}, "cells": [{"contact_face": "(111)", "contact_strains_percent": [2.5, 2.5], "area_angstrom2": 51.3, "formula": "Nb28Si62Sn7", "electron_barrier_eV": 0.38, "hole_barrier_eV": 0.74, "interface_energy_J_per_m2": 0.07, "depth_of_the_deepest_atom_whose_bonding_differs_from_the_bulks_angstrom": 4.0, "k_mesh": [4, 4, 1], "largest_force_eV_per_angstrom": 0.093, "relaxation_settled": true, "thickest_mixed_layer_angstrom": 2.4, "contact_atoms": 35, "contact_atoms_over_3.6_angstrom_from_the_semiconductors": 17, "structure_from_the_learned_potential": {"lattice_angstrom": [[7.693, 0.0, 0.0], [-3.846, 6.662, 0.0], [-0.701, 3.159, 35.974]], "species": ["Nb", "Nb", "Nb", "Sn", "Nb", "Nb", "Nb", "Sn", "Nb", "Nb", "Nb", "Si", "Si", "Si", "Si", "Si", "Si", "Si", "Nb", "Nb", "Si", "Si", "Si", "Si", "Si", "Si", "Si", "Si", "Si", "Si", "Si", "Si", "Si", "Si", "Si", "Si", "Si", "Si", "Si", "Si", "Si", "Si", "Si", "Si", "Si", "Si", "Si", "Si", "Si", "Si", "Si", "Si", "Si", "Si", "Si", "Si", "Si", "Si", "Si", "Si", "Si", "Si", "Si", "Si", "Si", "Si", "Si", "Si", "Nb", "Si", "Si", "Nb", "Si", "Si", "Si", "Si", "Si", "Nb", "Nb", "Nb", "Sn", "Nb", "Nb", "Nb", "Sn", "Nb", "Nb", "Nb", "Sn", "Nb", "Nb", "Nb", "Sn", "Nb", "Nb", "Nb", "Sn"], "cartesian_positions_angstrom": [[4.014, 1.868, -15.809], [1.044, 3.559, -15.807], [1.056, 0.111, -15.799], [-1.8, 4.037, -14.944], [0.058, 6.288, -14.315], [3.018, 4.683, -14.29], [6.837, 1.254, -14.268], [2.048, 1.845, -13.746], [4.862, 2.316, -12.602], [0.28, 4.031, -12.61], [-2.68, 5.715, -12.566], [1.822, 6.325, -12.446], [2.96, 4.146, -11.776], [-0.218, 1.45, -11.739], [3.377, 0.083, -11.618], [-1.652, 3.83, -10.767], [1.812, 2.443, -10.649], [3.554, 6.097, -10.411], [0.996, 5.011, -10.158], [5.387, 1.132, -10.106], [-1.947, 3.391, -8.384], [-0.033, 6.658, -8.275], [1.902, 3.246, -8.308], [3.794, 6.604, -8.166], [-0.011, 4.405, -7.489], [3.804, 4.37, -7.454], [1.881, 1.06, -7.458], [5.725, 1.13, -7.434], [1.923, 1.11, -5.104], [0.0, 4.442, -5.104], [5.77, 1.11, -5.104], [3.846, 4.442, -5.104], [3.846, 2.221, -4.318], [1.923, 5.552, -4.318], [0.0, 2.221, -4.318], [-1.923, 5.552, -4.318], [3.846, 2.221, -1.963], [1.923, 5.552, -1.963], [0.0, 2.221, -1.963], [-1.923, 5.552, -1.963], [-1.923, 3.331, -1.178], [-3.846, 6.662, -1.178], [1.923, 3.331, -1.178], [0.0, 6.662, -1.178], [-1.923, 3.331, 1.178], [-3.846, 6.662, 1.178], [1.923, 3.331, 1.178], [0.0, 6.662, 1.178], [0.0, 4.442, 1.963], [1.923, 1.11, 1.963], [3.846, 4.442, 1.963], [5.77, 1.11, 1.963], [0.0, 4.442, 4.318], [1.923, 1.11, 4.318], [3.846, 4.442, 4.318], [5.77, 1.11, 4.318], [1.923, 5.552, 5.104], [3.846, 2.221, 5.104], [-1.923, 5.552, 5.104], [0.0, 2.221, 5.104], [-1.823, 5.566, 7.432], [0.012, 2.336, 7.448], [3.915, 2.206, 7.465], [1.973, 5.513, 7.486], [0.031, 0.09, 8.091], [1.985, 3.284, 8.305], [-1.935, 3.359, 8.372], [3.956, -0.007, 8.404], [-1.889, 5.921, 10.005], [7.109, 0.241, 10.316], [2.22, 1.93, 10.305], [1.223, 5.07, 10.521], [5.306, 3.137, 10.722], [3.776, 4.996, 11.523], [0.399, 2.852, 11.67], [3.694, 0.216, 11.71], [1.278, 0.438, 12.343], [6.059, 1.176, 12.425], [3.192, 2.798, 12.533], [-1.386, 4.596, 12.636], [1.375, 5.027, 13.554], [0.354, 2.16, 14.18], [4.226, 5.534, 14.214], [3.223, 0.589, 14.253], [5.185, 2.779, 14.864], [6.131, 0.06, 15.68], [-0.626, 4.984, 15.689], [2.307, 3.291, 15.685], [1.311, 0.547, 16.481], [-0.571, 2.78, 17.172], [4.19, 1.092, 17.177], [4.202, 4.463, 17.169], [1.336, 5.0, 17.935], [2.301, 2.24, 18.704], [7.07, 0.571, 18.712], [-1.54, 5.525, 18.709], [5.167, 2.787, 19.411]]}, "structure_relaxed_in_r2scan": {"lattice_angstrom": [[7.693, 0.0, 0.0], [-3.846, 6.662, 0.0], [-0.519, 3.012, 36.004]], "species": ["Nb", "Nb", "Nb", "Sn", "Nb", "Nb", "Nb", "Sn", "Nb", "Nb", "Nb", "Si", "Si", "Si", "Si", "Si", "Si", "Si", "Nb", "Nb", "Si", "Si", "Si", "Si", "Si", "Si", "Si", "Si", "Si", "Si", "Si", "Si", "Si", "Si", "Si", "Si", "Si", "Si", "Si", "Si", "Si", "Si", "Si", "Si", "Si", "Si", "Si", "Si", "Si", "Si", "Si", "Si", "Si", "Si", "Si", "Si", "Si", "Si", "Si", "Si", "Si", "Si", "Si", "Si", "Si", "Si", "Si", "Si", "Nb", "Si", "Si", "Nb", "Si", "Si", "Si", "Si", "Si", "Nb", "Nb", "Nb", "Sn", "Nb", "Nb", "Nb", "Sn", "Nb", "Nb", "Nb", "Sn", "Nb", "Nb", "Nb", "Sn", "Nb", "Nb", "Nb", "Sn"], "cartesian_positions_angstrom": [[3.856, 1.984, -15.853], [0.86, 3.708, -15.906], [0.85, 0.214, -15.851], [-2.007, 4.173, -15.054], [-0.125, 6.387, -14.394], [2.839, 4.779, -14.336], [6.674, 1.43, -14.364], [1.853, 1.968, -13.794], [4.597, 2.493, -12.716], [0.041, 4.146, -12.749], [-2.905, 5.858, -12.698], [1.672, 6.477, -12.553], [2.763, 4.213, -11.848], [-0.571, 1.691, -11.784], [3.192, 0.107, -11.702], [-1.723, 3.769, -10.804], [2.813, 2.25, -10.513], [3.447, 6.228, -10.492], [0.906, 4.949, -10.249], [5.105, 1.086, -10.144], [-1.897, 3.325, -8.407], [0.019, 6.572, -8.189], [2.052, 3.21, -8.33], [3.846, 6.592, -8.226], [0.061, 4.306, -7.495], [3.877, 4.379, -7.448], [1.93, 1.033, -7.45], [5.768, 1.049, -7.432], [1.923, 1.11, -5.104], [0.0, 4.442, -5.104], [5.77, 1.11, -5.104], [3.846, 4.442, -5.104], [3.846, 2.221, -4.318], [1.923, 5.552, -4.318], [0.0, 2.221, -4.318], [-1.923, 5.552, -4.318], [3.846, 2.221, -1.963], [1.923, 5.552, -1.963], [0.0, 2.221, -1.963], [-1.923, 5.552, -1.963], [-1.923, 3.331, -1.178], [-3.846, 6.662, -1.178], [1.923, 3.331, -1.178], [0.0, 6.662, -1.178], [-1.923, 3.331, 1.178], [-3.846, 6.662, 1.178], [1.923, 3.331, 1.178], [0.0, 6.662, 1.178], [0.0, 4.442, 1.963], [1.923, 1.11, 1.963], [3.846, 4.442, 1.963], [5.77, 1.11, 1.963], [0.0, 4.442, 4.318], [1.923, 1.11, 4.318], [3.846, 4.442, 4.318], [5.77, 1.11, 4.318], [1.923, 5.552, 5.104], [3.846, 2.221, 5.104], [-1.923, 5.552, 5.104], [0.0, 2.221, 5.104], [-1.826, 5.58, 7.435], [0.004, 2.364, 7.454], [3.922, 2.19, 7.472], [1.998, 5.529, 7.472], [0.028, 0.13, 8.128], [1.992, 3.295, 8.285], [-1.949, 3.39, 8.388], [3.967, -0.038, 8.392], [-1.877, 6.002, 10.031], [7.09, 0.172, 10.374], [2.154, 1.995, 10.313], [1.169, 5.091, 10.62], [5.333, 3.098, 10.762], [3.846, 4.911, 11.501], [0.284, 2.826, 11.651], [3.642, 0.258, 11.737], [1.23, 0.412, 12.378], [5.995, 1.168, 12.457], [3.174, 2.779, 12.581], [-1.391, 4.574, 12.697], [1.354, 5.016, 13.592], [0.315, 2.131, 14.2], [4.192, 5.484, 14.239], [3.171, 0.582, 14.29], [5.161, 2.742, 14.902], [6.14, 0.061, 15.691], [-0.702, 4.958, 15.688], [2.282, 3.219, 15.696], [1.289, 0.521, 16.496], [-0.595, 2.77, 17.193], [4.165, 1.049, 17.198], [4.187, 4.426, 17.143], [1.317, 4.97, 17.914], [2.308, 2.248, 18.676], [7.027, 0.531, 18.671], [-1.563, 5.478, 18.712], [5.158, 2.759, 19.4]]}}, {"contact_face": "(111)", "contact_strains_percent": [2.5, 2.5], "area_angstrom2": 51.3, "formula": "Nb28Si62Sn7", "electron_barrier_eV": 0.33, "hole_barrier_eV": 0.79, "interface_energy_J_per_m2": 0.1, "rough_electron_barriers_at_the_semiconductors_upper_and_lower_faces_from_the_field_in_its_middle_eV": [0.19, 0.47], "depth_of_the_deepest_atom_whose_bonding_differs_from_the_bulks_angstrom": 3.9, "k_mesh": [4, 4, 1], "largest_force_eV_per_angstrom": 0.161, "relaxation_settled": true, "thickest_mixed_layer_angstrom": 2.6, "contact_atoms": 35, "contact_atoms_over_3.6_angstrom_from_the_semiconductors": 17, "structure_from_the_learned_potential": {"lattice_angstrom": [[7.693, 0.0, 0.0], [-3.846, 6.662, 0.0], [-0.001, 2.448, 35.94]], "species": ["Nb", "Nb", "Nb", "Sn", "Nb", "Nb", "Nb", "Sn", "Nb", "Nb", "Nb", "Si", "Si", "Si", "Si", "Si", "Nb", "Si", "Si", "Nb", "Si", "Si", "Si", "Si", "Si", "Si", "Si", "Si", "Si", "Si", "Si", "Si", "Si", "Si", "Si", "Si", "Si", "Si", "Si", "Si", "Si", "Si", "Si", "Si", "Si", "Si", "Si", "Si", "Si", "Si", "Si", "Si", "Si", "Si", "Si", "Si", "Si", "Si", "Si", "Si", "Si", "Si", "Si", "Si", "Si", "Si", "Si", "Si", "Nb", "Nb", "Si", "Si", "Si", "Si", "Si", "Si", "Nb", "Nb", "Nb", "Si", "Sn", "Nb", "Nb", "Nb", "Sn", "Nb", "Nb", "Nb", "Sn", "Nb", "Nb", "Nb", "Sn", "Nb", "Nb", "Nb", "Sn"], "cartesian_positions_angstrom": [[4.475, 5.136, -15.672], [1.514, 3.409, -15.659], [5.391, 0.192, -15.651], [-1.357, 2.929, -14.851], [0.598, 0.733, -14.205], [-0.386, 5.691, -14.194], [3.51, 2.317, -14.134], [2.478, 5.096, -13.546], [-2.449, 4.768, -12.574], [0.523, 2.958, -12.526], [5.556, 1.141, -12.48], [2.528, 0.664, -12.346], [0.17, 0.335, -11.619], [0.05, 5.254, -11.565], [3.902, 2.845, -11.48], [-1.418, 3.209, -10.707], [2.671, 4.968, -10.608], [1.814, 2.301, -10.372], [4.754, 0.221, -10.197], [-1.847, 6.369, -9.953], [3.669, 6.548, -8.447], [-1.821, 3.41, -8.357], [1.888, 3.483, -8.26], [3.867, 0.165, -8.03], [1.807, 1.207, -7.533], [3.887, 4.426, -7.487], [5.868, 1.23, -7.437], [0.008, 4.559, -7.422], [1.923, 1.11, -5.104], [0.0, 4.442, -5.104], [5.77, 1.11, -5.104], [3.846, 4.442, -5.104], [3.846, 2.221, -4.318], [1.923, 5.552, -4.318], [0.0, 2.221, -4.318], [-1.923, 5.552, -4.318], [3.846, 2.221, -1.963], [1.923, 5.552, -1.963], [0.0, 2.221, -1.963], [-1.923, 5.552, -1.963], [-1.923, 3.331, -1.178], [-3.846, 6.662, -1.178], [1.923, 3.331, -1.178], [0.0, 6.662, -1.178], [-1.923, 3.331, 1.178], [-3.846, 6.662, 1.178], [1.923, 3.331, 1.178], [0.0, 6.662, 1.178], [0.0, 4.442, 1.963], [1.923, 1.11, 1.963], [3.846, 4.442, 1.963], [5.77, 1.11, 1.963], [0.0, 4.442, 4.318], [1.923, 1.11, 4.318], [3.846, 4.442, 4.318], [5.77, 1.11, 4.318], [1.923, 5.552, 5.104], [3.846, 2.221, 5.104], [-1.923, 5.552, 5.104], [0.0, 2.221, 5.104], [-0.07, 2.255, 7.427], [3.743, 2.236, 7.447], [1.876, 5.508, 7.456], [-1.866, 5.58, 7.485], [3.826, 6.621, 8.165], [5.648, 3.352, 8.311], [3.941, 0.078, 8.365], [1.874, 3.32, 8.412], [-0.283, 2.288, 9.973], [-1.336, 5.206, 10.181], [4.986, 1.084, 10.326], [3.259, 6.35, 10.421], [2.271, 2.996, 10.793], [0.922, 5.674, 11.65], [1.16, 0.684, 11.66], [5.575, 3.154, 11.712], [3.528, 4.811, 12.42], [3.592, 1.374, 12.482], [0.417, 3.172, 12.64], [-1.366, 5.376, 12.66], [6.363, 0.882, 13.669], [1.521, 0.421, 14.304], [0.628, 5.376, 14.317], [5.375, 3.653, 14.327], [2.517, 3.144, 14.897], [3.469, 5.854, 15.787], [4.386, 0.956, 15.786], [-0.335, 2.618, 15.794], [-1.341, 5.372, 16.552], [1.531, 4.822, 17.258], [4.449, 3.15, 17.254], [1.532, 1.459, 17.254], [6.347, 0.914, 18.037], [-0.359, 3.673, 18.793], [4.404, 5.362, 18.802], [3.476, 0.395, 18.796], [2.521, 3.147, 19.497]]}, "structure_relaxed_in_r2scan": {"lattice_angstrom": [[7.693, 0.0, 0.0], [-3.846, 6.662, 0.0], [-0.007, 2.442, 35.863]], "species": ["Nb", "Nb", "Nb", "Sn", "Nb", "Nb", "Nb", "Sn", "Nb", "Nb", "Nb", "Si", "Si", "Si", "Si", "Si", "Nb", "Si", "Si", "Nb", "Si", "Si", "Si", "Si", "Si", "Si", "Si", "Si", "Si", "Si", "Si", "Si", "Si", "Si", "Si", "Si", "Si", "Si", "Si", "Si", "Si", "Si", "Si", "Si", "Si", "Si", "Si", "Si", "Si", "Si", "Si", "Si", "Si", "Si", "Si", "Si", "Si", "Si", "Si", "Si", "Si", "Si", "Si", "Si", "Si", "Si", "Si", "Si", "Nb", "Nb", "Si", "Si", "Si", "Si", "Si", "Si", "Nb", "Nb", "Nb", "Si", "Sn", "Nb", "Nb", "Nb", "Sn", "Nb", "Nb", "Nb", "Sn", "Nb", "Nb", "Nb", "Sn", "Nb", "Nb", "Nb", "Sn"], "cartesian_positions_angstrom": [[4.5, 5.147, -15.678], [1.478, 3.378, -15.635], [5.34, 0.242, -15.628], [-1.373, 2.943, -14.867], [0.569, 0.774, -14.203], [-0.431, 5.698, -14.208], [3.5, 2.328, -14.117], [2.463, 5.135, -13.594], [-2.466, 4.746, -12.564], [0.527, 2.989, -12.568], [5.522, 1.14, -12.493], [2.494, 0.667, -12.351], [0.141, 0.333, -11.64], [-0.07, 5.199, -11.52], [3.892, 2.86, -11.478], [-1.436, 3.131, -10.746], [2.529, 4.944, -10.707], [1.805, 2.304, -10.37], [4.684, 0.199, -10.219], [-1.914, 6.436, -9.94], [3.606, 6.481, -8.524], [-1.772, 3.39, -8.37], [1.946, 3.524, -8.249], [3.84, 0.214, -8.02], [1.768, 1.248, -7.562], [3.948, 4.437, -7.465], [5.888, 1.211, -7.44], [0.036, 4.592, -7.429], [1.923, 1.11, -5.104], [0.0, 4.442, -5.104], [5.77, 1.11, -5.104], [3.846, 4.442, -5.104], [3.846, 2.221, -4.318], [1.923, 5.552, -4.318], [0.0, 2.221, -4.318], [-1.923, 5.552, -4.318], [3.846, 2.221, -1.963], [1.923, 5.552, -1.963], [0.0, 2.221, -1.963], [-1.923, 5.552, -1.963], [-1.923, 3.331, -1.178], [-3.846, 6.662, -1.178], [1.923, 3.331, -1.178], [0.0, 6.662, -1.178], [-1.923, 3.331, 1.178], [-3.846, 6.662, 1.178], [1.923, 3.331, 1.178], [0.0, 6.662, 1.178], [0.0, 4.442, 1.963], [1.923, 1.11, 1.963], [3.846, 4.442, 1.963], [5.77, 1.11, 1.963], [0.0, 4.442, 4.318], [1.923, 1.11, 4.318], [3.846, 4.442, 4.318], [5.77, 1.11, 4.318], [1.923, 5.552, 5.104], [3.846, 2.221, 5.104], [-1.923, 5.552, 5.104], [0.0, 2.221, 5.104], [-0.037, 2.231, 7.436], [3.78, 2.176, 7.432], [1.934, 5.478, 7.489], [-1.857, 5.552, 7.459], [3.876, 6.617, 8.256], [5.664, 3.319, 8.283], [3.958, 0.03, 8.375], [1.921, 3.263, 8.416], [-0.371, 2.259, 10.04], [-1.683, 5.405, 10.134], [4.898, 1.106, 10.342], [3.164, 6.366, 10.529], [2.273, 2.978, 10.806], [0.816, 5.653, 11.544], [1.155, 0.723, 11.69], [5.528, 3.251, 11.661], [3.417, 4.784, 12.509], [3.582, 1.442, 12.552], [0.415, 3.123, 12.662], [-1.428, 5.41, 12.638], [6.337, 0.89, 13.697], [1.519, 0.459, 14.31], [0.61, 5.382, 14.25], [5.354, 3.649, 14.299], [2.496, 3.154, 14.939], [3.486, 5.818, 15.74], [4.335, 0.94, 15.785], [-0.34, 2.667, 15.783], [-1.361, 5.382, 16.505], [1.505, 4.855, 17.233], [4.444, 3.174, 17.222], [1.513, 1.444, 17.22], [6.331, 0.923, 17.996], [-0.4, 3.677, 18.711], [4.376, 5.356, 18.77], [3.46, 0.423, 18.734], [2.485, 3.154, 19.434]]}}], "notes_on_the_results": {"notes": ["in all of its cells the two crystals have mixed, so the interface isn't abrupt: the barrier there is that of the mixed layer found, and not of the contact's own crystal and face, and the interface energy includes the heat of that reaction, as far as this thin cell and short search let it go", "the search could add or remove atoms at the chemical potentials given, as if from a reservoir, and the interface energy includes what that gained; had the two crystals been their only source, with pure elements left over, the same cells would give 0.27 J/m², or less if those elements reacted in turn"]}, "run_times": ["structure search with the learned potential PET-MAD, 2 runs (97 atoms): 551 to 641 s each on 16 vCPUs (AMD EPYC).", "r²SCAN relaxation in our DFT code, 2 runs (97 atoms): 150 to 161 s each on 16 vCPUs (AMD EPYC).", "r²SCAN single point in our DFT code (97 atoms): 190 s on 16 vCPUs (AMD EPYC).", "r²SCAN single point in our DFT code (97 atoms): 46 s on 16 vCPUs (AMD EPYC)."]}